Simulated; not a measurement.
{"material": "amorphous B₃₉Al₂₄Si₂₄P₁₃ oxide", "family": "silicate glasses and oxynitrides", "design": {"base": "B", "second": "Al", "second_percent": 24, "third": "Si", "third_percent": 24, "fourth": "P", "fourth_percent": 13, "nitrogen": 0}, "nominal_atomic_percent": {"Al": 8.73, "B": 14.18, "O": 63.64, "P": 4.73, "Si": 8.73}, "method": "One cell of this glass, which learned potentials quenched from the melt and DFT then relaxed. One cell's values scatter about the glass's. Springs kept the hot anions from pairing. So fast a quench leaves more disorder than a real glass has, and the composition may really crystallise or unmix. VASP then calculated the cells in r²SCAN+rVV10 at one k-point, without spin. A cell counts as relaxed if no force is over 0.15 eV/Å. A learned potential proposes how the ions follow a strain or a field, and directions in which it slides are pinned. That can leave one cell's modulus a fifth too high. The moduli are Voigt's averages, an upper bound. Neighbours are counted within 1.32 times the cation's usual distance to its three nearest anions, and their means are over the cations. The mean bond length averages each kind of bond's median. The formation energy is from the elements' crystals and molecules, whose runs had their own cutoff and k-meshes, with no correction. The electrons' responses are plain r²SCAN's. The spectrum is of independent electrons on a finer mesh, with the empty bands raised by HSE06's shift. Tauc's line is fitted where α is 30,000 to 200,000 per cm, and no gap is given where it ends well below the cells' lowest transitions. The index is at 633 nm, from ε∞ in a finite field, with that spectrum's dispersion.", "check_against_measurements": {"summary": "Against measurements on dense films and bulk glasses of oxides and oxynitrides, this method's mean error, and its root-mean-square error in a change, were: density 1% low and 5% (45 cases); Young's modulus 18% low and 21% (29 cases); index 1% high and 3% (34 cases); dielectric constant κ 3% low and 37% (76 cases); Tauc gap 13% low and 23% (31 cases, and 1 with no value). Over amorphous materials of all sorts, they were 1% high and 2% for 50 bond lengths, and 1% high and 13% for 53 coordination numbers. No formation energy or thermal conductivity was compared.", "properties": {"density": {"bar": "met", "least_change_taken_as_resolved": "12%"}, "Young's modulus": {"bar": "missed, with an error in a change of 21% (23% among films), against a bar of 11% and 64% for predicting no change", "least_change_taken_as_resolved": "26%"}, "refractive index": {"bar": "missed, with an error in a change of 4.1% among films, against a bar of 3.5% and 19% for predicting no change", "least_change_taken_as_resolved": "7%"}, "dielectric constant κ": {"bar": "missed, with an error in a change of 37% (45% among films), against a bar of 15% and 90% for predicting no change", "least_change_taken_as_resolved": "57%"}, "Tauc gap": {"bar": "missed, with an error in a change of 23%, against a bar of 9% and 39% for predicting no change", "least_change_taken_as_resolved": "26%"}, "mean bond length": {"bar": "missed, with an error in a change of 2.7% among films, against a bar of 2% and 22% for predicting no change", "least_change_taken_as_resolved": "4%"}, "mean coordination number": {"bar": "missed, with an error in a change of 13% (15% among films), against a bar of 10% and 69% for predicting no change", "least_change_taken_as_resolved": "17%"}}}, "atoms_in_the_cell": {"Al": 9, "B": 14, "O": 63, "P": 5, "Si": 8}, "density_g_per_cm3": 2.245, "youngs_modulus_gpa": 56.109, "mean_coordination": 3.667, "mean_bond_length_angstrom": 1.565, "formation_energy_ev_per_atom": -2.773, "static_dielectric_constant": 4.216, "refractive_index": 1.493, "tauc_gap_ev": 7.513, "bulk_modulus_gpa": 37.913, "shear_modulus_gpa": 22.384, "electronic_dielectric_constant": 2.205, "hse06_gap_between_levels_at_gamma_ev": 6.324, "failures": [], "structure_from_the_learned_potential": {"cubic_cell_side_angstrom": 10.902, "positions_angstrom": {"Al": [[8.734, 3.349, 8.229], [3.125, 3.273, 4.905], [6.814, 5.516, 6.971], [0.187, 8.687, 1.977], [10.788, 2.105, 5.725], [8.554, 8.883, 5.206], [2.548, 3.717, 9.277], [5.756, 3.756, 9.061], [9.513, 7.208, 0.369]], "B": [[0.966, 0.403, 1.489], [5.299, 6.419, 8.921], [1.265, 2.055, 3.261], [8.702, 10.011, 0.86], [5.94, 9.425, 6.242], [3.607, 4.476, 0.971], [5.977, 0.507, 7.683], [8.824, 4.834, 2.057], [8.421, 0.144, 3.141], [4.328, 7.609, 10.75], [3.658, 8.928, 5.98], [1.102, 5.962, 8.109], [4.391, 2.478, 7.349], [0.553, 3.378, 7.415]], "O": [[8.851, 1.826, 9.008], [1.786, 4.322, 5.273], [3.016, 7.88, 0.144], [9.585, 10.299, 8.27], [2.533, 2.247, 3.678], [1.67, 10.902, 0.366], [7.07, 3.9, 7.776], [1.328, 8.831, 9.184], [2.787, 9.048, 4.876], [5.631, 5.371, 9.713], [4.129, 1.062, 0.26], [8.625, 10.006, 3.933], [5.47, 10.644, 6.696], [6.245, 1.736, 1.83], [3.019, 10.834, 9.041], [1.687, 6.311, 9.336], [3.488, 5.561, 1.851], [10.06, 9.072, 6.157], [3.959, 2.369, 6.126], [9.012, 5.741, 1.105], [9.223, 4.757, 9.172], [4.735, 7.566, 9.467], [1.808, 6.341, 6.933], [3.153, 9.058, 7.208], [5.206, 7.36, 0.895], [0.171, 10.402, 2.098], [8.302, 6.32, 7.39], [4.069, 3.527, 8.266], [4.403, 3.461, 1.407], [7.208, 9.06, 6.225], [9.218, 8.752, 1.185], [6.519, 3.426, 3.795], [6.064, 2.708, 10.362], [9.25, 5.133, 3.387], [1.884, 8.542, 2.617], [8.145, 1.429, 3.601], [8.37, 0.034, 1.774], [6.998, 0.064, 8.452], [6.61, 5.362, 5.26], [10.534, 7.305, 2.985], [8.619, 7.238, 4.574], [10.082, 3.414, 6.967], [0.166, 2.21, 4.062], [2.18, 6.72, 4.329], [10.649, 6.398, 7.934], [0.413, 7.622, 0.437], [9.913, 0.66, 6.159], [2.047, 2.179, 9.804], [0.96, 10.448, 7.241], [8.246, 3.606, 1.886], [4.942, 8.637, 5.708], [5.471, 6.371, 7.581], [8.498, 10.36, 10.467], [5.92, 5.747, 2.927], [3.004, 4.55, 10.697], [1.192, 2.325, 6.911], [4.147, 7.695, 3.255], [1.152, 4.325, 8.242], [5.409, 1.732, 7.924], [10.719, 6.036, 5.135], [4.371, 4.5, 4.452], [9.005, 7.209, 9.618], [1.1, 1.679, 1.936]], "P": [[10.349, 10.333, 6.943], [9.272, 6.155, 8.547], [5.822, 4.742, 4.136], [9.774, 6.468, 3.99], [2.715, 8.023, 3.726]], "Si": [[2.139, 9.8, 8.201], [1.42, 5.83, 5.467], [4.683, 6.559, 2.189], [8.447, 0.286, 9.1], [2.718, 0.857, 10.371], [5.19, 2.217, 0.695], [1.64, 7.64, 10.226], [7.352, 2.51, 2.7]]}}, "structure_relaxed_by_dft": {"cubic_cell_side_angstrom": 10.964, "positions_angstrom": {"Al": [[8.803, 3.378, 8.266], [3.153, 3.298, 4.944], [6.862, 5.545, 6.999], [0.195, 8.711, 1.982], [10.861, 2.112, 5.789], [8.593, 8.958, 5.259], [2.592, 3.765, 9.32], [5.826, 3.744, 9.08], [9.569, 7.259, 0.358]], "B": [[0.996, 0.391, 1.491], [5.326, 6.413, 8.94], [1.292, 2.038, 3.312], [8.774, 10.083, 0.876], [5.954, 9.464, 6.315], [3.627, 4.51, 0.945], [6.029, 0.514, 7.75], [8.853, 4.899, 2.055], [8.464, 0.16, 3.179], [4.324, 7.574, 10.8], [3.653, 8.944, 6.044], [1.091, 6.007, 8.124], [4.426, 2.49, 7.39], [0.582, 3.393, 7.475]], "O": [[8.916, 1.857, 9.053], [1.799, 4.332, 5.316], [3.016, 7.88, 0.136], [9.636, 10.377, 8.337], [2.561, 2.263, 3.723], [1.717, 0.033, 0.36], [7.14, 3.925, 7.8], [1.344, 8.915, 9.265], [2.781, 9.017, 4.929], [5.703, 5.365, 9.717], [4.174, 1.09, 0.222], [8.664, 10.102, 4.002], [5.491, 10.679, 6.802], [6.284, 1.778, 1.82], [3.009, 10.941, 9.067], [1.637, 6.379, 9.362], [3.491, 5.554, 1.881], [10.088, 9.158, 6.219], [3.963, 2.39, 6.177], [9.058, 5.792, 1.09], [9.269, 4.793, 9.205], [4.721, 7.531, 9.508], [1.795, 6.383, 6.942], [3.133, 9.116, 7.262], [5.202, 7.314, 0.884], [0.188, 10.427, 2.044], [8.325, 6.373, 7.456], [4.114, 3.53, 8.327], [4.427, 3.483, 1.353], [7.229, 9.113, 6.258], [9.268, 8.805, 1.166], [6.538, 3.459, 3.789], [6.127, 2.713, 10.396], [9.244, 5.225, 3.394], [1.871, 8.568, 2.667], [8.178, 1.464, 3.603], [8.435, 0.028, 1.81], [7.057, 0.087, 8.524], [6.659, 5.363, 5.29], [10.563, 7.362, 3.0], [8.699, 7.31, 4.642], [10.163, 3.435, 7.012], [0.191, 2.172, 4.124], [2.189, 6.71, 4.326], [10.685, 6.384, 7.916], [0.412, 7.665, 0.44], [9.969, 0.687, 6.243], [2.086, 2.237, 9.879], [0.938, 10.506, 7.303], [8.286, 3.658, 1.904], [4.947, 8.68, 5.781], [5.492, 6.379, 7.592], [8.58, 10.475, 10.55], [5.922, 5.779, 2.973], [3.046, 4.639, 10.721], [1.208, 2.328, 6.973], [4.139, 7.714, 3.262], [1.188, 4.355, 8.278], [5.48, 1.764, 7.947], [10.784, 6.048, 5.113], [4.409, 4.511, 4.508], [9.12, 7.249, 9.651], [1.132, 1.652, 1.985]], "P": [[10.392, 10.411, 7.009], [9.328, 6.19, 8.578], [5.85, 4.765, 4.173], [9.818, 6.529, 4.011], [2.712, 8.028, 3.754]], "Si": [[2.135, 9.876, 8.255], [1.421, 5.844, 5.477], [4.681, 6.566, 2.211], [8.509, 0.313, 9.173], [2.748, 0.892, 10.412], [5.238, 2.242, 0.665], [1.632, 7.691, 10.279], [7.389, 2.551, 2.7]]}}, "run_times": ["melt and quench on the learned potential PET-MAD-S 1.6 (with VASP's single points, to correct its pressure), 6 runs (99 to 102 atoms): 3,291 to 8,667 s each on 4 vCPUs (AMD EPYC, Intel Xeon).", "r²SCAN+rVV10 relaxation in VASP, 6 runs (99 to 102 atoms): 279 to 1,005 s each on 16 vCPUs (AMD EPYC, Intel Xeon).", "r²SCAN response to a field in VASP, 4 runs (99 to 102 atoms): 610 to 2,086 s each on 16 vCPUs (AMD EPYC, Intel Xeon).", "r²SCAN response to a field in VASP (again, by damped steps, as the Born charges had missed their sum rule), 3 runs (101 to 102 atoms): 2,208 to 2,719 s each on 16 vCPUs (AMD EPYC).", "r²SCAN+rVV10 force constants in VASP, 4 runs (99 to 102 atoms): 442 to 895 s each on 16 vCPUs (AMD EPYC, Intel Xeon).", "r²SCAN+rVV10 elastic constants in VASP, 6 runs (99 to 102 atoms): 895 to 1,232 s each on 16 vCPUs (AMD EPYC, Intel Xeon).", "HSE06 levels in VASP, 4 runs (99 to 102 atoms): 123 to 436 s each on 16 vCPUs (AMD EPYC, Intel Xeon).", "r²SCAN optical spectrum in VASP, 4 runs (99 to 102 atoms): 363 to 629 s each on 16 vCPUs (AMD EPYC, Intel Xeon)."]}